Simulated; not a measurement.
{"material": "amorphous SiO₂/largely crystalline HfO₂ with an oxide layer of 50% Mg and 50% Sm", "family": "dipole layers between amorphous silica and largely crystalline hafnia", "design": {"dopant": "Mg", "codopant": "Sm", "share": 50}, "added_cations_1e14_per_cm2": {"Mg": 3.63, "Sm": 3.63}, "method": "Learned potentials made this structure. NEP89 quenched the two films, and PET-MAD relaxed them, and then, with every mass set to 25 u, melted the middle of the stack at 5000 K, held it at 3200 K for 4.5 ps, cooled it to 1400 K in 9 ps and then to 100 K, and relaxed it. r²SCAN in our DFT code at 500 eV (PAW, Γ point, dipole correction) then relaxed it for up to 12 steps, towards 0.12 eV/Å. Atoms tagged 0 stayed where the potentials put them, and those tagged 2 moved as one body. The undoped stacks' and crystalline oxides' values were calculated beforehand in our DFT code, with the same PAW files. A threshold shift is the vacuum step of a blank, which is the same stack with a layer of HfO₂, less this stack's. The learned potential is poor for open 4f shells, so it melted Y in place of Sm, and only the DFT relaxation tells the two apart. There Sm is trivalent, with its 4f electrons held in the core, so their levels are left out of the gap.", "check_against_measurements": "This method missed its check: for six elements, differences between mean shifts were 0.32 V off, where 0.25 was allowed and predicting no change gives 0.44. That supports a large change's direction, and not its size. The other quantities are unchecked. No measured shift was compared for Sm.", "limits": "There is no silicon channel, gate metal or fixed charge, and the layer was put at the interface by hand. The potentials have no explicit long-range electrostatics. PET-MAD's energies favour large dipoles more than r²SCAN's do, so it probably exaggerates differences between layers. The slab's free faces can set its gap. The melt's height is fixed by an assumed volume for each oxide, which the added thickness mostly repeats.", "note": "This is one small glass. Its step scatters from glass to glass by 0.6 to 1.2 V, depending on the layer, so only the mean of many is a prediction. A state's shares are as our DFT code divides it among the atoms, and another division would give other shares.", "caution": "Some of these results are doubtful; see the notes after them.", "zero_of_the_shifts": "The blank only adds HfO₂ to HfO₂, which should shift nothing, yet its vacuum step lies 0.26 ± 0.05 V from that of the stack with no layer, for an unknown cause. So the zero of these shifts is unsure by about that much, and those from the blank were mostly more negative than the measured ones.", "threshold_shift_of_all_cells_V": {"mean": -0.436, "standard_error": 0.072, "cells": 128, "mean_from_the_stack_with_no_layer": -0.172}, "r2SCAN": {"vacuum_step_hafnia_less_silica_eV": -1.347, "slab_gap_eV": 4.345, "highest_filled_state_shares": {"O": 0.94, "Si": 0.0, "Hf": 0.05, "Sm": 0.01, "Mg": 0.0}, "lowest_empty_state_shares": {"O": 0.4, "Si": 0.0, "Hf": 0.6, "Sm": 0.0, "Mg": 0.0}, "threshold_shift_V": -0.343, "largest_force_left_eV_per_angstrom": 0.097, "dopants": {"Mg": {"effective_coordination_number": 4.02, "oxygen_bond_angstrom": 2.007, "share_of_its_oxygens_on_Si": 0.88, "share_of_its_oxygens_on_Hf": 0.19}, "Sm": {"effective_coordination_number": 5.58, "oxygen_bond_angstrom": 2.313, "share_of_its_oxygens_on_Si": 0.45, "share_of_its_oxygens_on_Hf": 0.64}}, "Si_O_Si_bridges": 40, "oxygens_on_one_Si": 16, "O_O_bonds": 0}, "structure_from_the_learned_potentials": {"cell_angstrom": [10.5, 10.5, 29.0], "elements": "O O O O O O O O O Si O O Si Si O Si Si Si O O O O O O O Si O O O O O Si O O O O O O O O O O Si Si Si O Si O O O Si O O O Si Si O O Si Si Si O Si O Si Si O O Si O Si Si O Hf O O O O O O O Hf Hf O O O Hf Hf O Hf O O O Hf Hf O Hf O O O Hf O O O O O O Hf O O O O Hf O O Hf O Hf Hf O O O O Hf O Hf O O O O O Hf O Hf Hf O Hf Hf O Hf O Hf O O O O Sm Mg Sm O Sm O O O Sm O O Mg O Mg O Mg", "tags": "100100010010101110101101110110001101111000110010000000101110111110110000222121121221112121122211111112121211212221111122122112111222221221222122111111111111111111", "positions_angstrom": [[9.48, 2.866, 11.702], [7.977, 2.748, 7.031], [0.426, 9.484, 7.613], [10.313, 7.858, 16.65], [2.584, 2.646, 5.903], [4.185, 0.449, 6.364], [9.515, 9.741, 5.426], [1.796, 5.787, 10.102], [2.039, 4.202, 7.93], [7.746, 1.691, 8.226], [9.323, 9.41, 12.491], [6.371, 1.012, 7.769], [3.133, 1.758, 9.426], [0.568, 9.525, 5.987], [4.877, 3.292, 13.264], [5.09, 4.39, 9.482], [0.866, 6.618, 12.8], [9.56, 9.828, 8.401], [4.046, 8.403, 10.718], [1.297, 8.131, 5.489], [1.252, 9.97, 11.73], [6.21, 9.824, 10.741], [8.597, 4.931, 5.789], [0.412, 7.224, 14.228], [7.662, 2.231, 9.765], [9.953, 3.736, 13.034], [0.085, 3.268, 6.401], [8.575, 6.065, 10.269], [4.867, 4.85, 11.081], [8.351, 9.051, 7.645], [9.152, 0.88, 8.231], [5.559, 10.349, 7.022], [8.834, 3.781, 14.115], [0.256, 2.815, 16.073], [2.138, 6.81, 7.665], [2.866, 2.76, 15.364], [9.776, 9.396, 9.934], [7.434, 1.186, 12.168], [9.553, 4.009, 17.948], [9.245, 4.48, 8.373], [2.243, 1.184, 8.056], [7.773, 6.522, 7.74], [9.716, 7.084, 15.366], [1.44, 3.406, 15.15], [9.147, 3.828, 6.865], [1.614, 5.299, 5.606], [7.898, 2.511, 11.347], [8.038, 7.598, 5.404], [1.598, 0.23, 5.654], [6.657, 4.666, 9.0], [1.607, 3.85, 6.411], [4.051, 5.562, 8.923], [10.165, 6.702, 6.769], [6.602, 9.758, 5.883], [6.404, 10.442, 12.231], [1.216, 6.734, 6.33], [9.206, 10.237, 14.991], [5.856, 5.818, 13.296], [4.834, 9.556, 9.85], [2.69, 1.112, 6.486], [5.708, 4.45, 12.496], [2.444, 6.735, 12.661], [10.437, 9.126, 11.377], [3.976, 0.431, 9.904], [8.572, 9.313, 13.897], [8.066, 5.465, 8.921], [4.376, 2.944, 9.165], [0.237, 7.513, 11.546], [8.619, 6.443, 6.368], [5.19, 9.317, 8.254], [2.451, 5.576, 8.678], [8.099, 9.102, 6.033], [5.568, 4.019, 21.779], [4.098, 7.519, 23.166], [2.803, 2.272, 23.541], [9.531, 6.063, 19.444], [5.245, 9.269, 23.592], [3.874, 9.54, 18.691], [4.607, 4.318, 18.507], [8.098, 4.02, 21.589], [2.031, 5.807, 19.847], [6.685, 5.769, 22.07], [1.434, 2.272, 22.066], [3.754, 7.981, 14.534], [7.037, 4.003, 17.657], [8.428, 7.778, 14.587], [1.435, 9.271, 22.064], [8.27, 4.036, 19.481], [10.496, 2.269, 23.593], [0.253, 2.398, 18.247], [2.67, 0.703, 13.668], [2.804, 9.274, 23.539], [2.802, 5.775, 23.54], [4.098, 0.519, 23.169], [5.648, 2.381, 17.947], [6.879, 2.428, 19.843], [2.943, 3.856, 19.465], [1.616, 2.261, 19.962], [9.437, 2.307, 19.863], [7.002, 9.377, 13.37], [4.269, 1.794, 14.374], [2.848, 7.521, 21.582], [4.963, 6.077, 16.188], [5.243, 5.768, 23.592], [0.066, 5.204, 12.445], [8.053, 5.772, 23.546], [1.716, 5.041, 15.325], [2.626, 0.44, 19.385], [0.318, 4.022, 21.78], [6.498, 0.516, 18.187], [0.319, 7.521, 21.779], [10.497, 9.271, 23.592], [9.349, 7.52, 23.172], [6.936, 5.669, 19.9], [1.676, 3.933, 18.004], [3.098, 6.509, 15.676], [9.38, 5.672, 15.978], [8.367, 7.664, 19.504], [4.097, 4.018, 23.17], [8.098, 0.521, 21.587], [3.975, 1.951, 19.021], [8.055, 2.273, 23.547], [8.1, 7.52, 21.588], [5.763, 9.088, 18.113], [6.915, 9.222, 19.973], [6.686, 2.271, 22.072], [1.677, 9.169, 19.958], [9.101, 1.221, 17.659], [2.367, 7.094, 17.426], [2.848, 0.521, 21.583], [5.57, 0.521, 21.78], [9.351, 0.519, 23.17], [0.32, 0.521, 21.776], [1.433, 5.772, 22.066], [2.911, 7.629, 19.37], [5.245, 2.27, 23.596], [6.686, 9.27, 22.069], [8.166, 0.643, 19.398], [5.572, 7.52, 21.779], [9.348, 4.02, 23.173], [8.054, 9.273, 23.545], [5.923, 5.769, 18.033], [2.846, 4.021, 21.585], [10.495, 5.771, 23.594], [5.304, 1.894, 16.083], [7.209, 7.429, 17.882], [10.174, 10.018, 16.915], [3.53, 6.459, 11.033], [3.162, 9.303, 12.793], [5.759, 8.983, 16.225], [6.0, 7.535, 14.689], [7.032, 3.769, 11.829], [4.992, 0.249, 12.934], [0.884, 3.051, 13.555], [0.405, 5.77, 17.782], [1.334, 0.64, 17.87], [2.174, 2.22, 10.59], [10.394, 5.77, 10.47], [4.797, 7.214, 18.926], [8.916, 3.782, 16.035], [9.271, 9.38, 18.943], [1.54, 1.477, 12.241]]}, "structure_after_r2SCAN": {"cell_angstrom": [10.5, 10.5, 29.0], "elements": "O O O O O O O O O Si O O Si Si O Si Si Si O O O O O O O Si O O O O O Si O O O O O O O O O O Si Si Si O Si O O O Si O O O Si Si O O Si Si Si O Si O Si Si O O Si O Si Si O Hf O O O O O O O Hf Hf O O O Hf Hf O Hf O O O Hf Hf O Hf O O O Hf O O O O O O Hf O O O O Hf O O Hf O Hf Hf O O O O Hf O Hf O O O O O Hf O Hf Hf O Hf Hf O Hf O Hf O O O O Sm Mg Sm O Sm O O O Sm O O Mg O Mg O Mg", "tags": "100100010010101110101101110110001101111000110010000000101110111110110000222121121221112121122211111112121211212221111122122112111222221221222122111111111111111111", "positions_angstrom": [[9.554, 2.952, 11.596], [7.977, 2.748, 7.031], [0.426, 9.484, 7.613], [10.322, 7.919, 16.557], [2.584, 2.646, 5.903], [4.185, 0.449, 6.364], [9.515, 9.741, 5.426], [1.812, 5.793, 10.104], [2.039, 4.202, 7.93], [7.746, 1.691, 8.226], [9.412, 9.449, 12.422], [6.371, 1.012, 7.769], [3.15, 1.767, 9.398], [0.568, 9.525, 5.987], [5.009, 3.323, 13.231], [5.09, 4.368, 9.435], [0.953, 6.637, 12.768], [9.56, 9.828, 8.401], [4.114, 8.388, 10.68], [1.297, 8.131, 5.489], [1.296, 10.088, 11.636], [6.237, 9.912, 10.687], [8.597, 4.931, 5.789], [0.495, 7.336, 14.153], [7.663, 2.27, 9.738], [9.999, 3.788, 12.958], [0.085, 3.268, 6.401], [8.584, 6.088, 10.258], [4.867, 4.778, 11.032], [8.351, 9.051, 7.645], [9.152, 0.88, 8.231], [5.559, 10.349, 7.022], [8.867, 3.744, 14.021], [0.349, 2.848, 15.955], [2.138, 6.81, 7.665], [2.968, 2.932, 15.242], [9.804, 9.367, 9.909], [7.535, 1.254, 12.121], [9.669, 4.105, 17.805], [9.245, 4.48, 8.373], [2.243, 1.184, 8.056], [7.773, 6.522, 7.74], [9.767, 7.163, 15.25], [1.508, 3.502, 15.048], [9.147, 3.828, 6.865], [1.614, 5.299, 5.606], [7.967, 2.583, 11.296], [8.038, 7.598, 5.404], [1.598, 0.23, 5.654], [6.657, 4.666, 9.0], [1.607, 3.85, 6.411], [4.051, 5.562, 8.923], [10.165, 6.702, 6.769], [6.602, 9.758, 5.883], [6.462, 10.55, 12.161], [1.216, 6.734, 6.33], [9.187, 10.443, 14.849], [5.853, 5.891, 13.144], [4.857, 9.574, 9.834], [2.69, 1.112, 6.486], [5.767, 4.482, 12.417], [2.539, 6.613, 12.699], [10.527, 9.174, 11.325], [3.954, 0.422, 9.917], [8.619, 9.442, 13.791], [8.066, 5.465, 8.921], [4.4, 2.921, 9.083], [0.414, 7.578, 11.504], [8.619, 6.443, 6.368], [5.19, 9.317, 8.254], [2.451, 5.576, 8.678], [8.099, 9.102, 6.033], [5.691, 4.156, 21.626], [4.222, 7.657, 23.013], [2.926, 2.41, 23.388], [9.566, 6.146, 19.343], [5.368, 9.406, 23.439], [3.981, 9.671, 18.544], [4.725, 4.443, 18.391], [8.221, 4.158, 21.436], [2.132, 5.943, 19.676], [6.808, 5.906, 21.917], [1.557, 2.41, 21.913], [3.83, 8.061, 14.457], [7.156, 4.134, 17.527], [8.524, 7.92, 14.486], [1.559, 9.408, 21.911], [8.394, 4.177, 19.342], [10.62, 2.406, 23.44], [0.378, 2.515, 18.133], [2.707, 0.811, 13.65], [2.927, 9.411, 23.386], [2.925, 5.913, 23.387], [4.222, 0.657, 23.016], [5.771, 2.52, 17.867], [6.999, 2.559, 19.713], [3.059, 3.976, 19.325], [1.726, 2.394, 19.825], [9.554, 2.438, 19.738], [7.064, 9.458, 13.25], [4.351, 1.868, 14.345], [2.972, 7.658, 21.429], [5.015, 6.135, 16.079], [5.366, 5.906, 23.439], [0.055, 5.291, 12.421], [8.176, 5.91, 23.392], [1.697, 5.14, 15.235], [2.762, 0.577, 19.251], [0.441, 4.159, 21.627], [6.618, 0.646, 18.074], [0.442, 7.659, 21.626], [10.62, 9.408, 23.439], [9.472, 7.658, 23.019], [7.021, 5.815, 19.752], [1.828, 4.01, 17.842], [3.174, 6.561, 15.51], [9.391, 5.734, 15.775], [8.442, 7.792, 19.335], [4.22, 4.156, 23.017], [8.222, 0.658, 21.434], [4.106, 2.09, 18.939], [8.178, 2.41, 23.394], [8.223, 7.657, 21.434], [5.859, 9.238, 17.95], [7.032, 9.333, 19.819], [6.809, 2.409, 21.919], [1.796, 9.31, 19.803], [9.217, 1.34, 17.54], [2.51, 7.24, 17.248], [2.971, 0.659, 21.43], [5.694, 0.659, 21.626], [9.474, 0.657, 23.017], [0.443, 0.658, 21.622], [1.557, 5.91, 21.913], [3.034, 7.774, 19.207], [5.368, 2.407, 23.443], [6.81, 9.408, 21.916], [8.29, 0.754, 19.26], [5.696, 7.657, 21.625], [9.472, 4.158, 23.02], [8.177, 9.411, 23.391], [6.023, 5.892, 17.911], [2.969, 4.159, 21.432], [10.619, 5.909, 23.441], [5.393, 2.0, 16.024], [7.295, 7.562, 17.675], [10.357, 10.154, 16.714], [3.6, 6.432, 11.029], [3.236, 9.395, 12.72], [5.776, 9.208, 16.074], [6.138, 7.591, 14.628], [7.118, 3.852, 11.769], [5.068, 0.395, 12.873], [0.954, 3.147, 13.458], [0.531, 5.897, 17.657], [1.52, 0.813, 17.721], [2.226, 2.288, 10.557], [10.41, 5.835, 10.446], [4.913, 7.354, 18.787], [8.971, 3.822, 15.934], [9.395, 9.49, 18.812], [1.589, 1.57, 12.2]]}, "notes_on_the_results": {"known_limit": "Where our DFT code holds a lanthanide's 4f shell in the core, it uses pslibrary's PAW files with an added f projector. That projector was set by agreement with VASP, so a repeat in VASP isn't wholly independent. "}, "run_times": ["melt and quench of 2 cells with the learned potential PET-MAD, 64 runs (162 atoms): 2,073 to 5,385 s each on 4 vCPUs (AMD EPYC, Intel Xeon).", "r²SCAN relaxation in our DFT code, 128 runs (162 atoms): 126 to 837 s each on 16 vCPUs (AMD EPYC, Intel Xeon).", "HSE06 single point in our DFT code, 4 runs (162 atoms): 454 to 574 s each on 16 vCPUs (AMD EPYC)."]}